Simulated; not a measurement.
{"formula": "Mn5Cr(PO4)6", "space_group": "P1", "property": "band gap", "method": {"name": "HSE06, without phonons or spin–orbit coupling", "program": "dft", "known_error": "In our tests on 44 magnetic insulators of 3d metals, HSE06 missed the measured gap, mostly an edge of absorption, by 0.7 eV on average, and was usually too wide."}, "notes": ["The least direct gap is taken within one spin.", "HSE06's band edges were sought on its k-mesh, at points where the ground state's bands lie at or near their edges, and where its own levels pointed to a narrower gap. So a place that symmetry doesn't fix is usually taken from those bands, and is only rough.", "Coordinates of k are in the reciprocal axes of the conventional cell.", "The remaining notes are on the crystal's structure and ground state.", "r²SCAN+U can choose the wrong magnetic order, or give one to a crystal that really has none.", "With a U, an order of the d orbitals can distort a crystal far more than it really does."], "caution": "The crystal's structure or ground state is in some doubt; see the notes after the results.", "structure": {"cell": {"a": 8.409, "b": 8.418, "c": 8.442, "alpha": 60.41, "beta": 60.43, "gamma": 89.83}, "sites": [["Mn", "1a", 0, 0, 0], ["Mn", "1a", 0.0679, 0.3527, 0.2971], ["Mn", "1a", 0.141, 0.7123, 0.5762], ["Mn", "1a", 0.4996, 0.4966, 0.0056], ["Mn", "1a", 0.5726, 0.8553, 0.2919], ["Cr", "1a", 0.6445, 0.2129, 0.5748], ["P", "1a", 0.3188, 0.1034, 0.0829], ["P", "1a", 0.3207, 0.4009, 0.494], ["P", "1a", 0.321, 0.814, 0.7908], ["P", "1a", 0.8141, 0.6009, 0.5112], ["P", "1a", 0.8205, 0.891, 0.7909], ["P", "1a", 0.8243, 0.3202, 0.0749], ["O", "1a", 0.0023, 0.6682, 0.4806], ["O", "1a", 0.0046, 0.4822, 0.8561], ["O", "1a", 0.0073, 0.8568, 0.6663], ["O", "1a", 0.1324, 0.0574, 0.1043], ["O", "1a", 0.1351, 0.2441, 0.6937], ["O", "1a", 0.1363, 0.8408, 0.9302], ["O", "1a", 0.3116, 0.2695, 0.1188], ["O", "1a", 0.3145, 0.6135, 0.9593], ["O", "1a", 0.3174, 0.4346, 0.2958], ["O", "1a", 0.3259, 0.797, 0.6125], ["O", "1a", 0.3262, 0.9333, 0.2724], ["O", "1a", 0.3293, 0.5974, 0.4714], ["O", "1a", 0.4998, 0.1519, 0.8723], ["O", "1a", 0.5033, 0.3677, 0.4756], ["O", "1a", 0.5033, 0.9739, 0.6602], ["O", "1a", 0.635, 0.355, 0.1085], ["O", "1a", 0.6353, 0.5239, 0.7408], ["O", "1a", 0.6387, 0.7327, 0.9062], ["O", "1a", 0.7856, 0.7632, 0.3462], ["O", "1a", 0.8045, 0.8995, 0.9766], ["O", "1a", 0.8106, 0.1266, 0.0959], ["O", "1a", 0.8345, 0.0872, 0.6148], ["O", "1a", 0.8363, 0.4385, 0.4733], ["O", "1a", 0.8398, 0.2989, 0.2581]], "relaxed_in": "r²SCAN+U (U = 1.7 eV on Mn and 1 eV on Cr)", "starting_structure": "a calculated one from the Materials Project"}, "values": {"band_gap_eV": 2.05, "gap_type": "indirect", "valence_top_at": "zone-boundary point k = (0, 0.5, 0)", "conduction_bottom_at": "zone-boundary point k = (0, 0, 0.5)", "least_direct_gap_eV": 2.09, "least_direct_gap_at": "near k = (0, 0, 0.33)", "sizes_of_the_largest_moments_within_atomic_spheres_μB": {"Mn": 4.31, "Cr": 2.41}}, "ground_state": {"method": "r²SCAN+U", "program": "dft", "energy_above_hull_meV_per_atom": 48, "band_gap_eV": 0.74, "magnetic_order": "ferrimagnetic"}, "notes_on_the_results": {"notes": ["Both edges belong to the majority spin.", "The remaining notes are on the crystal's structure and ground state.", "The crystal's relaxation began in space group R3 with 36 atoms in the primitive cell, and didn't keep that symmetry."]}, "run_times": {"this_property": ["HSE06 single point with band energies (36 atoms, 3×3×3 k-mesh, bands at 8 k-points, spin-polarised): 1.8 min on 32 vCPUs (AMD EPYC)."]}}